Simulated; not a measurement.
{"formula": "Na2CdGe2S6", "space_group": "Cc", "property": "relaxed structure and ground state", "method": {"name": "r²SCAN+D4", "program": "dft", "in_general": "The crystal is relaxed with density functional theory in a plane-wave PAW code, using r²SCAN+D4, with spin. That is r²SCAN, a meta-GGA functional, with the D4 correction for dispersion forces. DFT starts from a learned potential's guess (PET-MAD or PET-OMat) where that lies near the starting structure, and from the starting structure too where the guess goes far. A few collinear magnetic orders are tried wherever a moment survives, and the relaxation keeps the starting symmetry unless such an order lowers it. All this is at 0 K, for perfectly ordered crystals, without zero-point energy, spin–orbit coupling or a Hubbard U. D4 adds an attraction between pairs of atoms, whose strength goes by their elements, their numbers of neighbours and their estimated charges, and a term for triples. For many elements the pairs' strength can change abruptly with the number of neighbours, which put steps of up to 40 meV per atom in the energies of their measured crystals as we scaled the cells. Such steps turned up with Be, Na, Mg, K, Ca, Cr, Mn, Fe, Co, Ni, Rb, Sr, Tc, Ru, Pd, In, Sn, Cs, Ba, Eu, Re, Os, Tl and Pb, though seldom with some of them. Smaller ones, of up to about 7 meV per atom, also turned up with some of the other elements, most often Mo and W."}, "notes": ["The dispersion term of r²SCAN+D4 can change abruptly with an atom's number of neighbours. As we scaled measured crystals' cells, this put steps of up to 18 meV per atom in the energies of some with Na. We didn't check this crystal or its elements' references for such a step. One could make its cell and energy wrong."], "structure": {"cell": {"a": 7.263, "b": 12.633, "c": 11.588, "beta": 98.64}, "sites": [["Na", "4a", 0, 0.0077, 0], ["Na", "4a", 0.1105, 0.3012, 0.6363], ["Cd", "4a", 0.1709, 0.2512, 0.2911], ["Ge", "4a", 0.0454, 0.6389, 0.5127], ["Ge", "4a", 0.3561, 0.0236, 0.7646], ["S", "4a", 0.0942, 0.0563, 0.2755], ["S", "4a", 0.1162, 0.4332, 0.847], ["S", "4a", 0.3094, 0.3425, 0.1282], ["S", "4a", 0.3478, 0.1868, 0.818], ["S", "4a", 0.375, 0.2821, 0.4862], ["S", "4a", 0.3909, -0.001, 0.5752]], "relaxed_in": "r²SCAN+D4", "starting_structure": "a measured one from the Crystallography Open Database", "before_relaxation": {"space_group": "Cc", "cell": {"a": 7.312, "b": 12.672, "c": 11.528, "beta": 98.87}, "sites": [["Na", "4a", 0, 0.0115, 0], ["Na", "4a", 0.1003, 0.3, 0.6318], ["Cd", "4a", 0.1667, 0.2487, 0.2923], ["Ge", "4a", 0.0409, 0.6372, 0.5148], ["Ge", "4a", 0.3569, 0.0246, 0.7662], ["S", "4a", 0.0958, 0.0547, 0.2756], ["S", "4a", 0.1126, 0.4341, 0.8487], ["S", "4a", 0.3017, 0.3436, 0.1314], ["S", "4a", 0.3496, 0.1869, 0.8219], ["S", "4a", 0.3713, 0.2794, 0.4874], ["S", "4a", 0.3872, 0.0006, 0.5772]]}}, "values": {"volume_Å3_per_atom": 23.89, "density_g_per_cm3": 3.13, "formation_energy_eV_per_atom": -0.816, "band_gap_eV": 2.82, "least_direct_gap_eV": 2.82, "magnetic_order": "none"}, "measured": ["Measured at an unlisted temperature: a = 7.312 Å, b = 12.672 Å, c = 11.528 Å and β = 98.87° (Li et al., Dalton Transactions, 2017; COD 7041835). The relaxed volume is 0.4% smaller. In the measured cell, the relaxed fractional coordinates put every atom within 0.08 Å of its measured place."], "notes_on_the_results": {"notes": ["Relaxed Na₂CdGe₂S₆: space group Cc, 22 atoms in the primitive cell, 23.89 Å³ per atom, 3.13 g/cm³", "Neighbours: Na1 has 6 S at 2.80 to 3.22 Å. Na2 has 5 S at 2.79 to 2.99 Å. Cd has 4 S (1 at 2.52, 2 at 2.54 and 1 at 2.55 Å) [CdS₄ tetrahedron, angles 96 to 120°]. Ge1 and Ge2 have 4 S at 2.16 to 2.29 Å [GeS₄ tetrahedron, angles 97 to 115°]. S1 and S3 have 1 Ge at 2.17 to 2.18 Å, 1 Cd at 2.52 to 2.55 Å and 2 Na at 2.83 to 3.22 Å. S2 and S6 have 2 Ge at 2.25 to 2.29 Å (106 to 110° apart) and 2 Na at 2.84 to 3.21 Å. S4 has 1 Ge at 2.16 Å, 1 Cd at 2.54 Å (Ge–S–Cd 101°) and 1 Na at 2.90 Å. S5 has 1 Ge at 2.19 Å, 1 Cd at 2.54 Å and 2 Na at 2.79 and 2.80 Å. The shortest Cd–Ge distance is 3.50 Å, Ge–Ge 3.63 Å, Na–Ge 3.72 Å and Na–Cd 3.95 Å.", "Formation energy: −0.816 eV per atom, from bcc Na (space group Im-3m), hcp Cd (space group P6_3/mmc), Ge (space group Fd-3m) and orthorhombic S₈ (space group Fddd).", "Magnetism: no moments survive from a start with parallel spins.", "Band gap (r²SCAN+D4): 2.82 eV, direct, at Γ."]}, "run_times": {"this_calculation": ["The learned potential PET-MAD, first guess at the structure, which DFT may not use (22 atoms): 12 s on 4 vCPUs (AMD EPYC).", "r²SCAN+D4 single point, 2 runs (22 atoms): 13 s (24 k-points, spin-polarised) and 21 s (75 k-points) on 16 vCPUs (AMD EPYC).", "r²SCAN+D4 relaxation (22 atoms, 24 k-points, 6 steps): 29 s on 16 vCPUs (Intel Xeon).", "r²SCAN+D4 single point with band energies (22 atoms, 24 k-points, bands at 53 k-points): 18 s on 16 vCPUs (AMD EPYC).", "r²SCAN+D4 single point with band energies (22 atoms, 24 k-points, bands at 5 k-points): 14 s on 4 vCPUs (AMD EPYC).", "Together these used 23 vCPU-minutes."]}}